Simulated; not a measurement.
{"formula": "La3PuO6Cl3", "space_group": "P2_1", "property": "electric field gradients and quadrupole couplings", "method": {"name": "r²SCAN+U (U = 1 eV on Pu)", "program": "dft", "known_error": "In our tests on 74 crystals, none a known magnet or with a U, 83 quadrupole couplings lay typically 10% from the measured ones, but small ones can be far off, and in four salts with nearly degenerate d orbitals Fe's Mössbauer splittings were mostly 1.6 to 3 times too large."}, "notes": ["The gradients are for atoms at rest. Vzz is the tensor's principal value of largest size. A coupling is the size of eQVzz/h, for the isotope's tabulated quadrupole moment Q (Stone, IAEA, INDC(NDS)-0833, 2021). A site's number counts its element's sites in the structure's order.", "Spin–orbit coupling is left out, which can move the gradients at and beside Pu. In our tests it moved some heavy elements' by next to nothing, and Bi's in Bi₂Se₃ by over half.", "The gradients are those of the magnetic state, whose order, uneven filling of the orbitals or slight distortion can give a site a gradient or an asymmetry that the structure's symmetry forbids. Where it makes a site's atoms differ, the largest is given. An NQR line leaves out the hyperfine field of that order, which would split it.", "The remaining notes are on the crystal's structure and ground state.", "r²SCAN+U can choose the wrong magnetic order, or give one to a crystal that really has none."], "caution": "Some of these results are doubtful; see the notes after them.", "structure": {"cell": {"a": 9.515, "b": 5.617, "c": 9.567, "beta": 119.74}, "sites": [["La", "2a", 0.0802, 0, 0.1779], ["La", "2a", 0.3164, 0.9982, 0.9075], ["La", "2a", 0.3993, 0.4968, 0.5958], ["Pu", "2a", 0.3366, 0.4903, 0.1779], ["O", "2a", 0.1513, 0.7347, 0.0294], ["O", "2a", 0.1641, 0.2519, 0.0128], ["O", "2a", 0.3531, 0.2476, 0.3412], ["O", "2a", 0.3814, 0.7278, 0.3558], ["O", "2a", 0.4729, 0.73, 0.1212], ["O", "2a", 0.4876, 0.244, 0.1514], ["Cl", "2a", 0.0557, 0.5019, 0.3074], ["Cl", "2a", 0.1881, 0.5022, 0.7418], ["Cl", "2a", 0.2454, 0.0009, 0.5525]], "relaxed_in": "r²SCAN+U (U = 1 eV on Pu)", "starting_structure": "a guess, made by putting other elements into another crystal's structure, and relaxing or resizing it with learned potentials"}, "values": {"sites": {"La1": {"Vzz_1e21_V_per_m2": -3.92, "asymmetry": 0.66, "isotope": "139La", "quadrupole_coupling_size_MHz": 19.5, "highest_NQR_line_MHz": 3.99}, "La2": {"Vzz_1e21_V_per_m2": -5.65, "asymmetry": 0.32, "isotope": "139La", "quadrupole_coupling_size_MHz": 28.2, "highest_NQR_line_MHz": 5.97}, "La3": {"Vzz_1e21_V_per_m2": -6.96, "asymmetry": 0.13, "isotope": "139La", "quadrupole_coupling_size_MHz": 34.7, "highest_NQR_line_MHz": 7.42}, "Pu": {"Vzz_1e21_V_per_m2": null}, "O1": {"Vzz_1e21_V_per_m2": -2.33, "asymmetry": 0.64, "isotope": "17O", "quadrupole_coupling_size_MHz": 1.44, "highest_NQR_line_MHz": 0.404}, "O2": {"Vzz_1e21_V_per_m2": 3.51, "asymmetry": 0.63, "isotope": "17O", "quadrupole_coupling_size_MHz": 2.17, "highest_NQR_line_MHz": 0.611}, "O3": {"Vzz_1e21_V_per_m2": 2.45, "asymmetry": 0.75, "isotope": "17O", "quadrupole_coupling_size_MHz": 1.51, "highest_NQR_line_MHz": 0.417}, "O4": {"Vzz_1e21_V_per_m2": 2.5, "asymmetry": 0.64, "isotope": "17O", "quadrupole_coupling_size_MHz": 1.55, "highest_NQR_line_MHz": 0.435}, "O5": {"Vzz_1e21_V_per_m2": 3.52, "asymmetry": 0.82, "isotope": "17O", "quadrupole_coupling_size_MHz": 2.18, "highest_NQR_line_MHz": 0.593}, "O6": {"Vzz_1e21_V_per_m2": -2.18, "asymmetry": 0.6, "isotope": "17O", "quadrupole_coupling_size_MHz": 1.35, "highest_NQR_line_MHz": 0.382}, "Cl1": {"Vzz_1e21_V_per_m2": -2.66, "asymmetry": 0.74, "Vzz_axis": "at 60° to its shortest bond (to O)", "isotope": "35Cl", "quadrupole_coupling_size_MHz": 5.25, "highest_NQR_line_MHz": 2.85}, "Cl2": {"Vzz_1e21_V_per_m2": -3.66, "asymmetry": 0.73, "Vzz_axis": "at 86° to its shortest bond (to La)", "isotope": "35Cl", "quadrupole_coupling_size_MHz": 7.23, "highest_NQR_line_MHz": 3.92}, "Cl3": {"Vzz_1e21_V_per_m2": -3.15, "asymmetry": 0.42, "Vzz_axis": "at 52° to its shortest bond (to O)", "isotope": "35Cl", "quadrupole_coupling_size_MHz": 6.22, "highest_NQR_line_MHz": 3.2}}}, "ground_state": {"method": "r²SCAN+U", "program": "dft", "energy_above_hull_meV_per_atom": 81, "magnetic_order": "ferromagnetic", "kind_of_order_is_decided_in_this_method": false}, "notes_on_the_results": {"notes": ["In 10²¹ V/m², Vzz comes out as −63.3 (asymmetry 0.08) at Pu. That isn't given as a value, since the f shell may be partly filled, and this calculation can't be relied on for which of its orbitals are filled.", "By Löwdin's projections, Cl1's p orbital along the axis of Vzz holds 1.85 electrons, and the two across it 1.79 each on average; Cl2's p orbital along the axis of Vzz holds 1.86 electrons, and the two across it 1.79 each on average; Cl3's p orbital along the axis of Vzz holds 1.86 electrons, and the two across it 1.79 each on average. These counts move charge from anions to cations, so they compare only between sites with like neighbours, and to about 0.03 electron. In our tests an imbalance of under 0.2 electron followed the gradient poorly.", "Where the asymmetry is near 1, Vzz's sign and axis say little.", "The remaining notes are on the crystal's structure and ground state.", "The crystal's relaxation began in space group P6_3/m with 26 atoms in the primitive cell, and didn't keep that symmetry.", "The ground state's moments on plutonium are the spins alone, without the orbital moments that spin–orbit coupling brings. The real moments on plutonium, and their order, may be quite different, or they may vanish.", "The magnetic order is undecided, since the lowest states are too close to rank with confidence.", "The electrons with a U may settle in several states, and this is the lowest that a search found in this cell. An order of f orbitals can distort a crystal far more here than it really does."]}, "run_times": {"this_property": ["r²SCAN+U single point with electric field gradients (26 atoms, 128 k-points, spin-polarised): 4.9 min on 16 vCPUs (Intel Xeon).", "r²SCAN+U single point (26 atoms, 128 k-points, spin-polarised): 5.8 min on 16 vCPUs (Intel Xeon).", "Together these used 2.8 vCPU-hours."]}}